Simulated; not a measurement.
{"formula": "OsOBr2", "space_group": "Immm", "property": "relaxed structure and formation energy", "method": {"name": "r²SCAN+rVV10", "program": "dft", "known_error": "On layered crystals in our tests, it missed measured formation enthalpies by 0.08 eV per atom and volumes by 1.9% on average. Its competing phases and elements may have used any of our builds. Put on one zero, their energies agreed within 0.13 meV per atom in nine of ten, but about one magnetic run in fifty ended in another state."}, "notes": ["The hull is built from a list of measured and predicted phases of these elements, in the same method. Most of those were relaxed by a learned potential and then loosely by DFT, which in a few left the potential's cell as it was.", "In our tests the cohesive energies of 22 transition metals missed by 0.4 eV per atom on average, and a compound carries its elements' errors in proportion.", "The formation energy is relative to hcp Os, O₂ molecules and solid Br₂.", "Our list of phases has no other structure of this formula, so none was compared.", "Its gap is called direct or indirect in the zone of the magnetic cell, which is twice as large as the crystal's primitive cell and folds its bands.", "Without a U, the gap in r²SCAN+rVV10 of a compound with moments on an open d shell can be several times too narrow.", "The calculation leaves out spin–orbit coupling, which is strong on Os, and can change or remove the moments, and with them the order and any gap.", "r²SCAN+rVV10 can choose the wrong magnetic order, or give one to a crystal that really has none."], "caution": "Some of these results are doubtful; see the notes after them.", "structure": {"cell": {"a": 3.701, "b": 3.767, "c": 11.91}, "sites": [["Os", "2a", 0, 0, 0], ["O", "2b", 0, 0.5, 0.5], ["Br", "4j", 0.5, 0, 0.3577]], "relaxed_in": "r²SCAN+rVV10", "before_relaxation": {"source": "a calculated one from the Open Quantum Materials Database", "space_group": "C2/m", "cell": {"a": 13.133, "b": 3.735, "c": 3.798, "beta": 105.63}, "sites": [["Os", "2a", 0, 0, 0], ["O", "2b", 0, 0.5, 0], ["Br", "4i", 0.1343, 0, 0.6249]]}}, "values": {"formation_energy_eV_per_atom": -0.596, "energy_above_hull_meV_per_atom": 0, "cohesive_energy_eV_per_atom": 4.2, "band_gap_eV": 0.49, "gap_is_direct": false, "least_direct_gap_eV": 0.53, "density_g_per_cm3": 7.32, "volume_Å3_per_atom": 20.76, "magnetic_order": "antiferromagnetic", "kind_of_order_is_decided_in_this_method": true, "net_moment_μB_per_formula_unit": 0.0, "dimensions_of_bonding": 2, "is_polar": false, "nearest_neighbours_Å": {"Os–O": 1.85, "Os–Br": 2.53}, "neighbours": {"Os": "2 O at 1.85 Å (180° apart) and 4 Br at 2.53 Å [OsO₂Br₄ octahedron, angles 84 to 96°]", "O": "2 Os at 1.85 Å (180° apart)", "Br": "2 Os at 2.53 Å (96° apart)"}, "shortest_distances_of_other_pairs_Å": {"Os–Os": 3.7}, "lowest_mixture_of_other_formulas": [{"formula": "OsOBr3", "space_group": "P4_2/mnm", "share_of_atoms": 0.833, "formation_energy_eV_per_atom": -0.49, "structure_is_by_analogy": true}, {"formula": "OsO2", "space_group": "P4_2/mnm", "share_of_atoms": 0.125, "formation_energy_eV_per_atom": -1.086, "structure_is_from": "the Materials Project"}, {"formula": "Os", "share_of_atoms": 0.042}], "energy_above_that_mixture_meV_per_atom": -51}, "notes_on_the_results": {"notes": ["DFT reaches this structure both by itself and after a learned potential has taken the relaxation's first steps. No distortion of lower symmetry was looked for, except any that an order of spins or orbitals brings, so the crystal may be unstable against one.", "The crystal's relaxation began in space group C2/m with 4 atoms in the primitive cell, and ended within 0.03 Å of the higher symmetry of space group Immm.", "Through its 2 O and 4 Br, Os shares edges with 2 Os, and corners with 2 Os (Os–O–Os 180°).", "The strongest bonds, judged by their lengths, form layers, and the shortest contact between those is Br–Br at 3.68 Å.", "The relaxed crystal is itself among the listed phases, one built by analogy with a form of OsOCl₂.", "Its bands and formation energy have no values with spin–orbit coupling, since the further runs for that didn't find the crystal's gap again, even without the coupling. In r²SCAN+rVV10 their gaps are 0.64 eV with it and 0.70 eV without it, on their own k-mesh.", "By the formula's charges, its Os has four 5d electrons, and in an octahedron spin–orbit coupling usually leaves such an ion with no moment (J = 0). So the real crystal may well have no moments on Os, and no order of them. In our tests K₂OsBr₆ and Ba₂YIrO₆ kept their moments even with the coupling, though both are really non-magnetic (Warzanowski et al., doi:10.1103/PhysRevB.108.125120, 2023; and Hammerath et al., arXiv:1707.06027, 2017)."]}, "run_times": {"relaxation_and_ground_state": ["The learned potential PET-MAD, first guess at the structure, which DFT may not use (4 atoms): 10 s on 4 vCPUs (AMD EPYC).", "r²SCAN+rVV10 single point, 10 runs: from 7 s (4 atoms, 240 k-points, light settings) to 15 s (8 atoms, 120 k-points, spin-polarised, light settings) on 4 vCPUs (Intel Xeon), summing to 1.9 min.", "r²SCAN+rVV10 relaxation, 7 runs: from 13 s (8 atoms, 128 k-points, spin-polarised, 6 steps) to 54 s (4 atoms, 2,688 k-points, spin-polarised, 6 steps) on 16 vCPUs (Intel Xeon), summing to 3.0 min.", "r²SCAN+rVV10 relaxation, 2 runs (4 atoms): 12 s (147 k-points, 5 steps) and 14 s (200 k-points, 4 steps) on 4 vCPUs (Intel Xeon).", "r²SCAN+rVV10 relaxation (8 atoms, 128 k-points, spin-polarised, 6 steps): 3.5 min on 16 vCPUs (Intel Xeon).", "r²SCAN+rVV10 relaxation (8 atoms, 264 k-points, spin-polarised, 4 steps): 46 s on 32 vCPUs (Intel Xeon).", "r²SCAN+rVV10 single point (8 atoms, 240 k-points, spin-polarised): 40 s on 16 vCPUs (Intel Xeon).", "r²SCAN+rVV10 single point with band energies, 2 runs (8 atoms, 240 k-points, spin-polarised): 15 s (bands at 93 k-points) and 25 s (bands at 238 k-points) on 16 vCPUs (Intel Xeon).", "r²SCAN+rVV10 single point with band energies (8 atoms, 80 k-points, bands at 12 k-points, spin-polarised): 18 s on 4 vCPUs (Intel Xeon).", "r²SCAN+rVV10+SOC single point with band energies, 2 runs (8 atoms, 80 k-points): 20 s (bands at 12 k-points) and 31 s (with a search for the band edges over many further k-points) on 16 vCPUs (Intel Xeon).", "Together these used 2.9 vCPU-hours."]}}